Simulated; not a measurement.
{"formula": "YIrP", "space_group": "P2_13", "property": "Mössbauer parameters", "of": {"nucleus": "193Ir"}, "method": {"name": "r²SCAN", "program": "dft", "known_error": "These runs use's own PAW data, which differ from the ground state's."}, "notes": ["Spin–orbit coupling is left out, which can move the gradients at and beside Ir. In our tests it moved some heavy elements' by next to nothing, and Bi's in Bi₂Se₃ by over half."], "structure": {"cell": {"a": 6.118}, "sites": [["Y", "4a", 0.0856, 0.0856, 0.0856], ["Ir", "4a", 0.4275, 0.4275, 0.4275], ["P", "4a", 0.8148, 0.8148, 0.8148]], "relaxed_in": "r²SCAN", "starting_structure": "a calculated one from the Alexandria database"}, "values": {"sites": {"Ir": {"isomer_shift_mm_per_s": 0.71, "quadrupole_splitting_mm_per_s": 3.9, "Vzz_1e21_V_per_m2": 25.3, "asymmetry": 0, "Vzz_axis": "along ⟨111⟩"}}}, "ground_state": {"method": "r²SCAN", "program": "dft", "energy_above_hull_meV_per_atom": 0, "magnetic_order": "none"}, "notes_on_the_results": {"notes": ["The parameters are for atoms at rest. Velocities are for the γ ray of 73 keV. The splitting has the sign of eQVzz, for the ground level's tabulated quadrupole moment Q of +751 mb (Stone, IAEA, INDC(NDS)-0833, 2021).", "By Löwdin's projections in the DFT code, Ir's d orbitals hold 8.15 electrons, and dxy + dx²−y² − (dxz + dyz)/2 − dz² is −0.27, with z along the axis of Vzz. These counts move charge from anions to cations, so they compare only between sites with like neighbours, and to about 0.03 electron. A positive imbalance makes Vzz more positive, but uneven p orbitals, which aren't counted, often outweigh it.", "The isomer shift is against Ir metal, from the density at the nucleus by a straight line that is fitted to the measured shifts of 7 sites. So few sites make the known error itself unsure, and five of them are complex ions, which we calculated in salts of our own choice."]}, "run_times": {"this_property": ["r²SCAN single point with electric field gradients (12 atoms, 864 k-points): 75 s on 4 vCPUs (Intel Xeon).", "r²SCAN single point with electric field gradients on a coarser k-mesh as a check (12 atoms, 432 k-points): 23 s on 4 vCPUs (Intel Xeon).", "r²SCAN single point (12 atoms, 432 k-points): 24 s on 4 vCPUs (AMD EPYC).", "Together these used 8.1 vCPU-minutes."]}}